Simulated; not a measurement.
{"formula": "Mg2Al3Si2", "space_group": "C2/m", "property": "plasma frequency and Fermi velocity", "method": {"name": "r²SCAN", "program": "The DFT code and BoltzTraP2 26.3.1", "known_error": "In our tests on 28 metals, its plasma frequencies missed the measured ones by 13% in the median and were mostly too high, most of all in the magnets Fe and FeSn, at 1.7 and 2.6 times the measured."}, "notes": ["BoltzTraP2 interpolated the bands from 1214 irreducible k-points. The sums over the Fermi surface are at 300 K, without spin–orbit coupling. The plasma frequency is Drude's, unscreened. All electrons are taken to have one mean free path λ, which isn't calculated. Correlations that make electrons heavier are left out."], "structure": {"cell": {"a": 9.669, "b": 3.963, "c": 6.53, "beta": 100.43}, "sites": [["Mg", "4i", 0.3714, 0, 0.6679], ["Al", "2a", 0, 0, 0], ["Al", "4i", 0.3149, 0, 0.1245], ["Si", "4i", 0.0901, 0, 0.6453]], "relaxed_in": "r²SCAN", "starting_structure": "a calculated one from the Alexandria database"}, "values": {"plasma_frequency_eV": 6.42, "rms_fermi_velocity_1e5_m_per_s": 9.57, "resistivity_times_mean_free_path_1e-16_ohm_m2": 12.0, "lowest_plasma_frequency_eV": 5.06, "highest_plasma_frequency_eV": 7.04, "resistivity_times_mean_free_path_along_best_axis_1e-16_ohm_m2": 10.2, "resistivity_times_mean_free_path_along_worst_axis_1e-16_ohm_m2": 17.2}, "ground_state": {"method": "r²SCAN", "program": "dft", "energy_above_hull_meV_per_atom": 134, "magnetic_order": "none"}, "notes_on_the_results": {"notes": ["The plasma frequency is 7.04 eV along b, 6.97 at 16° from a and 5.06 at 16° from the normal to the ab plane, with a root mean square of 6.42. On their own k-mesh, these sums have 0.30 states per eV and atom at the Fermi level.", "The resistivity times λ is 10.2 × 10⁻¹⁶ Ω m² along b, 10.7 at 16° from a and 17.2 at 16° from the normal to the ab plane, with a harmonic mean of 12.0."]}, "run_times": {"this_property": ["r²SCAN single point with band energies, 5 runs (7 atoms, 400 k-points): from 6 s (bands at 164 k-points) to 12 s (bands at 1,214 k-points) on 16 vCPUs (AMD EPYC), summing to 39 s.", "BoltzTraP2, band interpolation and Boltzmann transport, 3 runs (7 atoms, 5 bands): from 10 s (437 irreducible k-points) to 15 s (1,214 irreducible k-points) on 4 vCPUs (AMD EPYC), summing to 38 s.", "Together these used 13 vCPU-minutes."]}}